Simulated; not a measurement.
{"formula": "Zr6Pt7Al16", "space_group": "Fm-3m", "property": "a calculation that gave no result", "of": {"calculation": "the Boltzmann equation for a metal", "settings": {"spin-orbit": true, "functional": "PBEsol"}}, "method": {"name": "An attempt at harmonic phonons and their coupling to the electrons by linear response in PBEsol, with spin–orbit coupling, and then at the Boltzmann equation", "program": "dft"}, "structure": {"cell": {"a": 12.353}, "sites": [["Zr", "24e", 0.3137, 0, 0], ["Pt", "4a", 0, 0, 0], ["Pt", "24d", 0, 0.25, 0.25], ["Al", "32f", 0.1202, 0.1202, 0.1202], ["Al", "32f", 0.3341, 0.3341, 0.3341]], "relaxed_in": "r²SCAN", "starting_structure": "a calculated one from the Materials Project"}, "ground_state": {"method": "r²SCAN", "program": "dft", "energy_above_hull_meV_per_atom": 0, "magnetic_order": "none"}, "notes_on_the_results": {"notes": ["It was stopped before it finished."]}, "run_times": {"this_calculation": ["PBEsol single point, 2 runs (29 atoms): 7 s (3×3×3 k-mesh) and 23 s (6×6×6 k-mesh) on 4 vCPUs (Intel Xeon).", "PBEsol relaxation (29 atoms, 5×5×5 k-mesh, 5 steps): 5 s on 16 vCPUs (AMD EPYC).", "PBEsol+SOC DFPT electron–phonon coupling with its ground state, Boltzmann resistivity and Eliashberg equations, unfinished (29 atoms, 108 k-points, 4-point q-mesh): 20 h on 60 vCPUs (Intel Xeon).", "Together these used 1200 vCPU-hours."]}}